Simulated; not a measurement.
{"formula": "GaAlP2", "space_group": "P-4m2", "property": "surface energy and band edges", "of": {"face": "(0 0 1)", "termination": "half a plane of Ga, with P at 1.37 Å beneath it as cut"}, "method": {"name": "r²SCAN on a slab, with HSE06 for the band edges that are marked so", "program": "dft", "known_error": "In our tests on ten faces, ionisation energies were on average 0.4 eV off in HSE06 and 0.8 in r²SCAN, and up to 1.1 and 1.7 too low (MgO), and seven faces' affinities 0.3 and 0.4 eV off on average, and up to 0.9 and 1.2; the surface energy is untested."}, "notes": ["The band edges are the crystal's own, and leave out the face's states in the gap.", "The cut leaves half of one plane on each side, and a face that ends in a whole plane can have very different values.", "The cut breaks 13.4 Ga–P (2.37 Å) bonds per nm², for the two new faces together.", "The slab is bare and stoichiometric. A learned potential (PET-OMat) chose its cut and starting positions, from which r²SCAN relaxed it, with its middle held. A reconstruction may have been missed.", "The remaining notes are on the crystal's structure and ground state.", "The gap in r²SCAN is typically 20 to 30% too narrow, by our tests."], "caution": "Some of these results are doubtful; see the notes after them.", "values": {"surface_energy_J_per_m2": 1.21, "ionisation_energy_eV": 5.36, "electron_affinity_eV": 3.48, "ionisation_energy_hse06_eV": 5.57, "electron_affinity_hse06_eV": 3.29, "gap_at_face_eV": 1.2, "empty_surface_states_below_conduction_bottom_eV": 0.68, "tensile_surface_stress_averaged_over_directions_N_per_m": -0.2, "outer_atoms_move_out_from_slab_middle_A": {"Ga": -1.12}}, "structure": {"cell": {"a": 3.867, "c": 5.464}, "sites": [["Ga", "1a", 0, 0, 0], ["Al", "1c", 0.5, 0.5, 0.5], ["P", "2g", 0, 0.5, 0.2501]], "relaxed_in": "r²SCAN", "starting_structure": "a calculated one from the Materials Project", "slab": {"atoms": 32, "thickness_A": 21.9, "surface_cell": {"a": 5.47, "b": 5.47, "gamma": 90.0}}}, "ground_state": {"method": "r²SCAN", "program": "dft", "energy_above_hull_meV_per_atom": 4, "magnetic_order": "none"}, "notes_on_the_results": {"notes": ["Relaxing moves Ga atoms by up to 1.1 Å, so the values are of a face that has rearranged, and may no longer end as it was cut."]}, "run_times": {"this_property": ["The learned potential PET-OMat, first guess at the structure, which DFT may not use (4 atoms): 7 s on 4 vCPUs (AMD EPYC).", "The learned potential PET-OMat, screening and relaxations of candidate slabs, 3 runs (at most 128 atoms): from 25 s (1 face) to 3.3 min (12 faces) on 16 vCPUs (AMD EPYC), summing to 4.3 min.", "r²SCAN single point, 12 runs: from 5 s (4 atoms, 168 k-points) to 37 s (24 atoms, 24 k-points, cell with vacuum) on 4 vCPUs (AMD EPYC), summing to 3.3 min.", "r²SCAN single point (40 atoms, 12 k-points, cell with vacuum): 22 s on 16 vCPUs (AMD EPYC).", "r²SCAN relaxation in a fixed cell, 5 runs (cell with vacuum): from 7 s (24 atoms, 15 k-points, 5 steps) to 24 s (40 atoms, 9 k-points, 5 steps) on 16 vCPUs (AMD EPYC), summing to 60 s.", "r²SCAN relaxation in a fixed cell (24 atoms, 9 k-points, cell with vacuum, 5 steps): 21 s on 4 vCPUs (AMD EPYC).", "r²SCAN single point with band energies, 3 runs (cell with vacuum): from 18 s (32 atoms, 16 k-points, bands at 17 k-points) to 46 s (40 atoms, 12 k-points, bands at 22 k-points) on 16 vCPUs (AMD EPYC), summing to 91 s.", "r²SCAN single point with band energies (4 atoms, 108 k-points, bands at 1 k-point): 4 s on 4 vCPUs (AMD EPYC).", "HSE06 single point with band energies (4 atoms, 108 k-points, bands at 1 k-point): 9 s on 16 vCPUs (AMD EPYC).", "HSE06 single point, 3 runs (cell with vacuum): from 55 s (16 atoms, 12 k-points) to 4.2 min (28 atoms, 6 k-points) on 16 vCPUs (AMD EPYC), summing to 6.9 min.", "Together these used 4.0 vCPU-hours.", "These runs were for 3 cuts of its faces together."]}}